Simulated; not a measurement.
{"formula": "Ni8Pd6Cu", "space_group": "P-1", "property": "orbital make-up of the electronic states", "method": {"name": "r²SCAN, with Löwdin's projections of the states", "program": "our DFT code", "known_error": "In our tests on 61 crystals, our DFT code and VASP agreed within 0.05 eV on a centre and 1 point on a share nine times in ten, but another choice of orbitals often changes a share by 10 to 60% of itself, and typically moves a centre by 0.1 eV, or by 0.3 for an early metal's d and 0.7 for a metal's p."}, "notes": ["Our DFT code projects the states on free atoms' orbitals, made orthogonal by Löwdin's method, and our own script averages over energy, so counts and shares are approximate.", "A shell's centre is the mean energy of the middle 80% of its filled states, over all its element's atoms, and its marks are the means around their 10% and 90% points. Its count includes its share of the bonds, so a formally empty shell has one too.", "Energies are from the Fermi level, and states are counted down to −12 eV. A shell may have gaps between its marks, so its centre is a mean and needn't be a level. Weight in a distant band can pull a mark far out, and the centre too.", "Densities of states are of both spins, and are converged to about 5%, except beside narrow peaks and in dips. Those at the Fermi level are averaged over about 0.1 eV, so beside a steep edge they take in its tail.", "The rest of the states lies in shells that aren't named, such as most elements' outer s, or in no orbital, as between the atoms. Most metals' empty p shells aren't projected on, so their neighbours' counts and shares take in part of that weight.", "The remaining notes are on the crystal's structure and ground state.", "r²SCAN can give a metal moments that are too large, or that the real one lacks, and can choose the wrong order."], "values": {"filled_shells": {"Ni 3d": {"electrons_per_atom": 8.8, "centre_eV": -2.04, "lower_mark_eV": -4.1, "upper_mark_eV": -0.6}, "Pd 4d": {"electrons_per_atom": 9.3, "centre_eV": -3.24, "lower_mark_eV": -5.2, "upper_mark_eV": -0.9}, "Cu 3d": {"electrons_per_atom": 9.8, "centre_eV": -2.5, "lower_mark_eV": -4.1, "upper_mark_eV": -1.1}}, "states_at_the_fermi_level_per_eV_per_atom": 0.87, "mean_states_per_eV_per_atom_in_ranges_from_the_fermi_level": {"−1.5 to 0 eV": 1.82, "−0.3 to 0 eV": 1.01, "0 to 0.3 eV": 0.87, "0 to 1.5 eV": 0.58}, "shares_at_the_fermi_level_percent": {"Ni 3d": 63, "Pd 4d": 25, "Cu 3d": 2, "the rest": 11}, "states_at_the_fermi_level_per_eV_per_atom_of_its_element": {"Ni 3d": 1.02, "Pd 4d": 0.53, "Cu 3d": 0.22}}, "structure": {"cell": {"a": 5.712, "b": 5.875, "c": 5.879, "alpha": 95.05, "beta": 106.31, "gamma": 91.84}, "sites": [["Ni", "2i", 0.0002, 0.6653, 0.665], ["Ni", "2i", 0.3938, 0.4759, 0.6554], ["Ni", "2i", 0.3942, 0.1453, 0.3234], ["Ni", "2i", 0.398, 0.8093, 0.9868], ["Pd", "2i", 0.2139, 0.407, -0.0008], ["Pd", "2i", 0.2158, 0.0718, 0.665], ["Pd", "2i", 0.2161, 0.7378, 0.3343], ["Cu", "1a", 0, 0, 0]], "relaxed_in": "r²SCAN", "starting_structure": "a calculated one from the Alexandria database"}, "ground_state": {"method": "r²SCAN", "program": "our DFT code", "energy_above_hull_meV_per_atom": 62, "magnetic_order": "ferromagnetic"}, "notes_on_the_results": {"notes": ["Within 1.5 eV of the Fermi level the density of states, per eV and atom and averaged over about 0.1 eV, is highest (2.65) at −1.10 eV. Within 1.5 eV of the Fermi level it is lowest (0.27) at the upper end of that range."]}, "run_times": {"this_property": ["Our DFT code, r²SCAN single point with density of states (15 atoms, 294 k-points, 1,584-point k-mesh for the density of states, spin-polarised): 11 min on 16 vCPUs (Intel Xeon)."]}}